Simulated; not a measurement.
{"formula": "La2Ta3O8S2", "space_group": "Pnnm", "property": "band gap under pressure", "method": {"name": "r²SCAN, from cells of slightly less and more volume with the shape and atoms relaxed, at 0 K", "program": "dft", "known_error": "In our tests of r²SCAN on nine mostly stiff crystals without moments, the gap's dE/d ln V was on average 1.0 eV from the measured one and its dE/dP 7 meV per GPa, though a soft crystal's error per GPa can be many times that."}, "notes": ["The slopes leave out spin–orbit coupling, which can change them.", "The remaining notes are on the crystal's structure and ground state.", "The gap in r²SCAN is typically 20 to 30% too narrow, by our tests."], "caution": "Some of these results are doubtful; see the notes after them.", "values": {"gap_slope_with_pressure_meV_per_GPa": -0.1, "gap_slope_with_log_volume_eV": 0.01, "least_direct_gap_slope_with_log_volume_eV": -0.17, "hydrostatic_bulk_modulus_GPa": 145}, "structure": {"cell": {"a": 9.893, "b": 11.83, "c": 7.657}, "sites": [["La", "4g", 0.2055, 0.3353, 0], ["La", "4g", 0.2713, 0.8449, 0], ["Ta", "4e", 0, 0, 0.287], ["Ta", "8h", 0.1365, 0.5809, 0.2502], ["O", "4g", 0.1332, 0.554, 0], ["O", "4g", 0.3493, 0.0498, 0], ["O", "8h", 0.0558, 0.3976, 0.2559], ["O", "8h", 0.1969, 0.9756, 0.2656], ["O", "8h", 0.2129, 0.7226, 0.25], ["S", "4g", 0.0195, 0.1327, 0], ["S", "4g", 0.4822, 0.6536, 0]], "relaxed_in": "r²SCAN", "starting_structure": "a calculated one from the Materials Project"}, "ground_state": {"method": "r²SCAN", "program": "dft", "energy_above_hull_meV_per_atom": 0, "band_gap_eV": 1.17, "band_gap_with_spin_orbit_eV": 1.15, "magnetic_order": "none"}, "notes_on_the_results": {"notes": ["With 2% less and more volume (steps of 0.02 in ln V), and the shape and atoms relaxed, the pressure changes by +3.03 and −2.77 GPa, which is a bulk modulus of 145 GPa. Each 1% of volume changes a by 0.27%, b by 0.56% and c by 0.17%.", "The r²SCAN gap changes by 0 meV when squeezed and by +1 meV when stretched, so dE/d ln V is 0.01 eV and dE/dP is −0.1 meV per GPa.", "The least direct gap changes by +2 meV when squeezed and by −5 meV when stretched, so its dE/d ln V is −0.17 eV and its dE/dP is 1.2 meV per GPa. The two sides differ, so that slope is rough.", "A slope of under 1 eV in the volume is within the method's error, so even its sign is unsure."]}, "run_times": {"this_property": ["r²SCAN relaxation in a fixed cell, 6 runs (60 atoms, 54 k-points): from 49 s (4 steps) to 1.7 min (7 steps) on 16 vCPUs (AMD EPYC), summing to 7.7 min.", "r²SCAN single point with band energies, 3 runs (60 atoms, 12 k-points): from 24 s (bands at 21 k-points) to 28 s (bands at 20 k-points) on 16 vCPUs (AMD EPYC), summing to 77 s.", "Together these used 2.4 vCPU-hours."]}}